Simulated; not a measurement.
{"formula": "Rh5Sn2Ge", "space_group": "Pbam", "property": "plasma frequency and Fermi velocity", "method": {"name": "r²SCAN", "program": "The DFT code and BoltzTraP2 26.3.1", "known_error": "In our tests on 28 metals, its plasma frequencies missed the measured ones by 13% in the median and were mostly too high, most of all in the magnets Fe and FeSn, at 1.7 and 2.6 times the measured."}, "notes": ["BoltzTraP2 interpolated the bands from 392 irreducible k-points. The sums over the Fermi surface are at 300 K, without spin–orbit coupling. The plasma frequency is Drude's, unscreened. All electrons are taken to have one mean free path λ, which isn't calculated. Correlations that make electrons heavier are left out."], "structure": {"cell": {"a": 5.579, "b": 10.625, "c": 4.13}, "sites": [["Rh", "2a", 0, 0, 0], ["Rh", "4g", 0.107, 0.2729, 0], ["Rh", "4h", 0.1707, 0.5991, 0.5], ["Sn", "4h", 0.1366, 0.8526, 0.5], ["Ge", "2c", 0, 0.5, 0]], "relaxed_in": "r²SCAN", "starting_structure": "a calculated one from the Alexandria database"}, "values": {"plasma_frequency_eV": 2.41, "rms_fermi_velocity_1e5_m_per_s": 2.0, "resistivity_times_mean_free_path_1e-16_ohm_m2": 18.7, "lowest_plasma_frequency_eV": 2.05, "highest_plasma_frequency_eV": 2.64, "resistivity_times_mean_free_path_along_best_axis_1e-16_ohm_m2": 16.6, "resistivity_times_mean_free_path_along_worst_axis_1e-16_ohm_m2": 24.9}, "ground_state": {"method": "r²SCAN", "program": "dft", "energy_above_hull_meV_per_atom": 0, "magnetic_order": "none"}, "notes_on_the_results": {"notes": ["The plasma frequency is 2.64 eV along c, 2.49 along b and 2.05 along a, with a root mean square of 2.41. On their own k-mesh, these sums have 0.84 states per eV and atom at the Fermi level.", "The resistivity times λ is 16.6 × 10⁻¹⁶ Ω m² along c, 16.8 along b and 24.9 along a, with a harmonic mean of 18.7."]}, "run_times": {"this_property": ["r²SCAN single point with band energies, 5 runs (16 atoms, 192 k-points): from 9 s (bands at 64 k-points) to 32 s (bands at 320 k-points) on 16 vCPUs (AMD EPYC), summing to 1.9 min.", "BoltzTraP2, band interpolation and Boltzmann transport, 3 runs (16 atoms, 8 bands): from 3 s (64 irreducible k-points) to 4 s (165 irreducible k-points) on 4 vCPUs (AMD EPYC), summing to 10 s.", "Together these used 32 vCPU-minutes."]}}